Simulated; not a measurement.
{"formula": "CaRuO3", "space_group": "P6_322", "property": "magnetic moments under pressure", "method": {"name": "r²SCAN, from cells of slightly less and more volume with the shape and atoms relaxed, at 0 K", "program": "dft", "known_error": "In our tests of r²SCAN on three strongly magnetic metals, the net moment's fall with pressure was within 12% of the measured one in two of them, but three times too small in YFe₂, and in 29 crystals whose d ln m/d ln V was 1 or more, another meta-GGA found no magnetic order in half, and typically differed by a factor of two in the rest."}, "notes": ["The remaining notes are on the crystal's structure and ground state.", "Without a U, r²SCAN can turn an insulating oxide or halide with moments into a metal.", "r²SCAN can give a metal moments that are too large, or that the real one lacks, and can choose the wrong order."], "caution": "Some of these results are doubtful; see the notes after them.", "values": {"hydrostatic_bulk_modulus_GPa": 112}, "structure": {"cell": {"a": 5.505, "c": 5.085}, "sites": [["Ca", "2c", "1/3", "2/3", 0.25], ["Ru", "2b", 0, 0, 0.25], ["O", "6g", 0.7191, 0, 0]], "relaxed_in": "r²SCAN", "starting_structure": "a calculated one from the Open Quantum Materials Database"}, "ground_state": {"method": "r²SCAN", "program": "dft", "energy_above_hull_meV_per_atom": 66, "magnetic_order": "antiferromagnetic", "kind_of_order_is_decided_in_this_method": false}, "notes_on_the_results": {"notes": ["With 2% less and more volume (steps of 0.02 in ln V), and the shape and atoms relaxed, in the same magnetic order, the pressure changes by +2.35 and −2.14 GPa, which is a bulk modulus of 112 GPa. Each 1% of volume changes a by 0.42% and c by 0.15%.", "The integral of the spin density's size, which is 0.27 μB per atom, changes by −0.18% when squeezed and by +0.16% when stretched, so d ln m/d ln V is 0.08.", "Its elastic constants didn't settle whether the structure is mechanically stable, and these results are for it with its symmetry kept.", "The remaining notes are on the crystal's structure and ground state.", "The crystal lies 66 meV per atom above another structure of this formula, a measured one (COD 1533864) in space group Pnma.", "The magnetic order is undecided, since the lowest states are too close to rank with confidence.", "The ground state leaves out spin–orbit coupling, which is strong on Ru, and can change or remove the moments, and with them the order and any gap."]}, "run_times": {"this_property": ["r²SCAN relaxation in a fixed cell, 6 runs (20 atoms, 336 k-points, spin-polarised): from 37 s (1 step) to 86 s (4 steps) on 16 vCPUs (AMD EPYC), summing to 6.2 min."]}}